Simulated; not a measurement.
{"material": "amorphous As₃₈S₆₂", "family": "infrared chalcogenide glasses", "design": {"base": "As", "second": "S", "second_percent": 62, "third": null, "third_percent": 0, "fourth": null, "fourth_percent": 0}, "nominal_atomic_percent": {"As": 38.0, "S": 62.0}, "method": "A learned potential (a NEP) cooled 6 melts of about 100 atoms (starting temperature 1200 K) at 0.7 K/ps, under 0.3 GPa, and another, PET-MAD, annealed them. r²SCAN+rVV10 then relaxed each glass's atoms and volume at 0 K. The melts were cooled under a load, which was chosen to bring six trial glasses near their measured densities. So fast a quench leaves more disorder than a real glass has, and the composition may really crystallise or unmix. VASP then calculated the cells in r²SCAN+rVV10 at one k-point, without spin. A learned potential proposes how the ions follow a strain or a field, and directions in which it slides are pinned. That can leave one cell's modulus a fifth too high. The moduli are Voigt's averages, an upper bound. Neighbours are counted within 0.4 Å of the sum of their covalent radii but not across four-membered rings, and their means are over the atoms. The mean bond length averages each kind of bond's median. The formation energy is from the elements' crystals and molecules, with no correction. The electrons' responses are plain r²SCAN's. The spectrum is of independent electrons on a finer mesh, with the empty bands raised by HSE06's shift. Tauc's line is fitted where α is 100,000 to 400,000 per cm. The index is at 1550 nm, from that spectrum alone. The index leaves out the defects' absorption, below the Tauc gap or under 0.25 eV in r²SCAN. A nearly gapless cell's index can be a fifth from the others'.", "check_against_measurements": {"summary": "Against measurements on chalcogenide films and glasses, this method's mean error, and its root-mean-square error in a change, were: density 3% low and 4% (32 cases, and 1 with no value); Young's modulus 14% low and 20% (32 cases); index 7% high and 11% (18 cases); dielectric constant κ 4% high and 24% (8 cases, and 2 with no value); Tauc gap 22% low and 29% (27 cases). Over amorphous materials of all sorts, they were 1% high and 2% for 50 bond lengths, and 1% high and 13% for 53 coordination numbers. Between like materials the Tauc gap did no better than predicting no change. There were too few cases to judge dielectric constant κ. No formation energy or thermal conductivity was compared.", "properties": {"density": {"bar": "met", "least_change_taken_as_resolved": "10%"}, "Young's modulus": {"bar": "missed, with an error in a change of 20%, against a bar of 13% and 44% for predicting no change", "least_change_taken_as_resolved": "22%"}, "refractive index": {"bar": "missed, with an error in a change of 11%, against a bar of 3.5% and 22% for predicting no change", "least_change_taken_as_resolved": "13%"}, "mean bond length": {"bar": "missed, with an error in a change of 2.7% among films, against a bar of 2% and 22% for predicting no change", "least_change_taken_as_resolved": "4%"}, "mean coordination number": {"bar": "missed, with an error in a change of 13% (15% among films), against a bar of 10% and 69% for predicting no change", "least_change_taken_as_resolved": "17%"}}, "failed": {"Tauc gap, between like materials": "an error in a change of 29%, against a bar of 9% and 24% for predicting no change"}}, "remarks": ["Tauc's line is fitted to the cells' mean r²SCAN spectrum of independent electrons, raised by that much, where α is 100,000 to 400,000 cm⁻¹."], "density_g_per_cm3": {"mean": 3.038, "standard_error": 0.018, "cells": 6}, "youngs_modulus_gpa": {"mean": 14.046, "standard_error": 0.686, "cells": 4}, "refractive_index": {"mean": 2.426, "standard_error": 0.018, "cells": 4}, "static_dielectric_constant": {"mean": 8.442, "standard_error": 0.685, "cells": 2}, "tauc_gap_ev": {"mean": 2.167, "standard_error": 0.034, "cells": 4}, "mean_coordination": {"mean": 2.383, "standard_error": 0.003, "cells": 6}, "mean_bond_length_angstrom": {"mean": 2.274, "standard_error": 0.001, "cells": 6}, "formation_energy_ev_per_atom": {"mean": -0.063, "standard_error": 0.004, "cells": 6}, "neighbours": {"As": {"As": {"number": 0.053, "median_distance_angstrom": 2.551}, "S": {"number": 2.969, "median_distance_angstrom": 2.283}}, "S": {"As": {"number": 1.82, "median_distance_angstrom": 2.283}, "S": {"number": 0.172, "median_distance_angstrom": 2.039}}}, "spectrum": {"note": "Near and below the gap it includes the defect states that so fast a quench leaves.", "photon_energy_ev": [1.2, 1.7, 2.2, 2.7, 3.2, 3.7, 4.2, 4.7, 5.2], "epsilon_2": [0.515, 0.307, 0.236, 1.169, 3.27, 5.416, 6.849, 7.732, 7.777]}, "notes_on_the_results": {"remarks": ["Cell 1 gave no ions' response. The learned potential, which proposes the ions' moves, kept sliding into other minima.", "Cell 1 gave no elastic constants. The learned potential, which proposes the ions' moves, kept sliding into other minima.", "Cell 3 gave no response to a field. Its gap in r²SCAN is under 0.25 eV, which is too narrow for a finite field.", "Cell 5 gave no elastic constants. They came out unstable, which this method's noise can cause.", "HSE06's highest filled and lowest empty levels at Γ, which may be a defect's, lie 0.65, 2.13, 0.21, 2.31 eV apart in the cells. It puts the six levels on each side of the gap 0.58 eV further apart, on average, than r²SCAN does.", "The cells' own indices are 2.415, 2.461, 2.444, 2.381, and those cells' mean density is 3.033 g/cm³."]}, "run_times": ["melt and quench on a learned NEP in LAMMPS, and an anneal on PET-MAD-S 1.6, 6 runs (100 atoms): 1,038 to 1,188 s each on 4 vCPUs (AMD EPYC).", "r²SCAN+rVV10 relaxation in VASP, 6 runs (100 atoms): 292 to 2,108 s each on 16 vCPUs (AMD EPYC, Intel Xeon).", "r²SCAN response to a field in VASP, 3 runs (100 atoms): 864 to 2,377 s each on 16 vCPUs (AMD EPYC, Intel Xeon).", "r²SCAN+rVV10 force constants in VASP, with no result: 336 s on 16 vCPUs (AMD EPYC).", "r²SCAN+rVV10 elastic constants in VASP, with no result, 2 runs: 242 to 657 s each on 16 vCPUs (AMD EPYC).", "HSE06 levels in VASP, 4 runs (100 atoms): 161 to 444 s each on 16 vCPUs (AMD EPYC, Intel Xeon).", "r²SCAN optical spectrum in VASP, 4 runs (100 atoms): 375 to 690 s each on 16 vCPUs (Intel Xeon).", "r²SCAN+rVV10 force constants in VASP, 2 runs (100 atoms): 428 to 541 s each on 16 vCPUs (AMD EPYC, Intel Xeon).", "r²SCAN+rVV10 elastic constants in VASP, 4 runs (100 atoms): 637 to 1,098 s each on 16 vCPUs (AMD EPYC, Intel Xeon).", "r²SCAN response to a field in VASP, with no result: 77 s on 16 vCPUs (Intel Xeon)."]}